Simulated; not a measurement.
{"formula": "BaYF5", "space_group": "P2_1/m", "property": "effective masses", "method": {"name": "r²SCAN without spin–orbit coupling or phonons, as the bare bands' conductivity masses, averaged over each edge's carriers at 300 K", "program": "The DFT code and BoltzTraP2 26.3.1", "known_error": "We have no test on bands as narrow as its holes', whose masses depend strongly on the functional, and whose real carriers often hop as small polarons, while in our tests the electrons' masses of 12 semiconductors were 8% off HSE06's."}, "notes": ["A carrier's mass is the harmonic mean over directions.", "The distance to the next band is the least at one k-point, among the states within 0.1 eV of the edge.", "Values are capped at 50 mₑ. A heavier mass is only rough, and the interpolation's noise can make it far too light.", "Coordinates of k are in the reciprocal axes of the conventional cell.", "The remaining notes are on the crystal's structure and ground state.", "The gap of a halide in r²SCAN is typically 25 to 35% too narrow, by our tests."], "structure": {"cell": {"a": 7.56, "b": 7.556, "c": 7.975, "beta": 91.12}, "sites": [["Ba", "2e", 0.1405, 0.25, 0.0344], ["Ba", "2e", 0.6675, 0.25, 0.763], ["Y", "2e", 0.2126, 0.25, 0.5203], ["Y", "2e", 0.6882, 0.25, 0.2419], ["F", "2e", 0.0225, 0.25, 0.723], ["F", "2e", 0.4842, 0.25, 0.0471], ["F", "2e", 0.5146, 0.25, 0.4604], ["F", "2e", 0.9342, 0.25, 0.3895], ["F", "4f", 0.1784, 0.5843, 0.9559], ["F", "4f", 0.2321, 0.0616, 0.316], ["F", "4f", 0.3405, 0.0462, 0.6903]], "relaxed_in": "r²SCAN", "starting_structure": "a calculated one from the Materials Project"}, "values": {"electron_mass_mₑ": 0.69, "electron_masses_by_direction_mₑ": {"along b": 0.67, "at 2° from c": 0.69, "at 2° from the normal to the bc plane": 0.71}, "electron_density_of_states_mass_mₑ": 0.67, "effective_density_of_conduction_states_at_300_K_per_cm3": 1.4e+19, "conduction_bottom_at": "Γ", "distance_to_the_next_conduction_band_eV": 0.85, "hole_mass_mₑ": 3.8, "hole_masses_by_direction_mₑ": {"along b": 1.6, "along [10−1]": 5.8, "at 3° from [101]": "over 50"}, "hole_density_of_states_mass_mₑ": 7.2, "effective_density_of_valence_states_at_300_K_per_cm3": 4.9e+20, "valence_top_at": "zone-boundary point k = (0.5, 0, 0)", "distance_to_the_next_valence_band_eV": 0.03}, "ground_state": {"method": "r²SCAN", "program": "dft", "energy_above_hull_meV_per_atom": 62, "magnetic_order": "none"}, "notes_on_the_results": {"notes": ["Holes, whose edge lies at the zone-boundary point k = (0.5, 0, 0): 1.65 mₑ along b, 5.84 along [10−1] and 220 at 3° from [101], with a harmonic mean of 3.84. Their density-of-states mass, with all bands and valleys, is 7.21 mₑ. At the edge's own wavevector, the next band lies 0.19 eV lower. Among the states within 0.1 eV of the edge, that vertical distance falls to about 0.03 eV.", "The remaining notes are on the crystal's structure and ground state.", "The crystal's relaxation began in space group P2_1 with 28 atoms in the primitive cell, and ended within 0.03 Å of the higher symmetry of space group P2_1/m.", "Another structure of this formula, one from the Materials Project in space group C2/c, lies 54 meV per atom below the crystal."]}, "run_times": {"this_property": ["r²SCAN single point with band energies, 5 runs (28 atoms, 3×3×3 k-mesh): from 42 s (bands at 44 k-points) to 1.9 min (bands at 261 k-points) on 16 vCPUs (Intel Xeon), summing to 6.5 min.", "r²SCAN single point with band energies (28 atoms, 3×3×3 k-mesh, bands at 1 k-point): 38 s on 4 vCPUs (Intel Xeon).", "BoltzTraP2, band interpolation and Boltzmann transport (28 atoms, 8 bands, 419 irreducible k-points): 5 s on 4 vCPUs (AMD EPYC).", "Together these used 1.8 vCPU-hours."]}}